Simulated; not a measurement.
{"formula": "Mg2Cd3TeS4", "space_group": "I-4m2", "property": "Seebeck coefficient against doping and temperature", "of": {"carriers": "holes"}, "method": {"name": "Boltzmann equation at a constant relaxation time, on r²SCAN's bands with spin–orbit coupling and without rVV10", "program": "The DFT code and BoltzTraP2 26.3.1", "known_error": "In our only tests with gaps over 1 eV in r²SCAN, on three oxides and TiCoSb, whose gaps reach 2.2 eV, it fell short of all 14 measured coefficients, typically by a third. Our checks add no k-points between the lines that a note describes, so a value can occasionally be off by several times what they show, above all where many bands cross near an edge, as in a supercell."}, "notes": ["Each mass is that of one parabolic band with as many holes and the same conductivity or Seebeck coefficient.", "While one sign of carrier conducts, the coefficient depends on how the relaxation time changes with energy, and not on its length. The second set of values has scattering in proportion to the density of states, which in doped crystals missed measurements by more, nearly always falling short, and sometimes had the wrong sign.", "The highest power factor is sought among the dopings of 10¹⁷ to 10²¹ per cm³ that give the coefficient the carriers' own sign, and leave the Fermi level within 0.5 eV of the gap.", "Doping only moves the Fermi level in the static crystal's bands, which is crude at 10²¹ per cm³. Phonon drag and polarons are left out, and whether the crystal can be so doped or so heated isn't calculated.", "The remaining notes are on the crystal's structure and ground state.", "The gap in r²SCAN+rVV10 is typically 20 to 30% too narrow, by our tests."], "caution": "Some of these results are doubtful; see the notes after them.", "values": {"net_doping_per_cm3": [1e+18, 1e+19, 1e+20, 1e+21], "seebeck_coefficient_microvolt_per_K": {"300 K": [584, 391, 225, 63], "600 K": [687, 489, 293, 95], "900 K": [715, 518, 320, 114]}, "seebeck_coefficient_with_scattering_by_density_of_states_microvolt_per_K": {"300 K": [468, 273, 107, 90], "600 K": [624, 427, 247, 120], "900 K": [670, 502, 311, 135]}, "seebeck_coefficient_by_axis_microvolt_per_K": {"a": {"300 K": [584, 391, 225, 63], "600 K": [687, 489, 293, 95], "900 K": [716, 518, 320, 114]}, "c": {"300 K": [461, 276, 168, 43], "600 K": [631, 434, 251, 90], "900 K": [-393, 478, 311, 149]}}, "conductivity_over_relaxation_time_1e18_per_ohm_m_s": {"300 K": [0.042, 0.42, 4.1, 39], "600 K": [0.04, 0.4, 3.9, 37], "900 K": [0.038, 0.38, 3.8, 36]}, "conductivity_over_relaxation_time_by_axis_1e18_per_ohm_m_s": {"a": {"300 K": [0.064, 0.63, 6.1, 58], "600 K": [0.059, 0.59, 5.9, 56], "900 K": [0.057, 0.57, 5.7, 54]}, "c": {"300 K": [5.1e-05, 0.00045, 0.0027, 0.015], "600 K": [2.3e-05, 0.00023, 0.0021, 0.015], "900 K": [4.5e-05, 0.00019, 0.0018, 0.015]}}, "undoped_seebeck_coefficient_microvolt_per_K": {"900 K": -347}, "undoped_seebeck_coefficient_with_scattering_by_density_of_states_microvolt_per_K": {"900 K": -715}, "undoped_seebeck_coefficient_by_axis_microvolt_per_K": {"a": {"900 K": -192}, "c": {"900 K": -796}}, "undoped_conductivity_over_relaxation_time_1e18_per_ohm_m_s": {"900 K": 0.0023}, "undoped_conductivity_over_relaxation_time_by_axis_1e18_per_ohm_m_s": {"a": {"900 K": 0.0026}, "c": {"900 K": 0.0018}}, "undoped_carriers_of_each_sign_per_cm3": {"900 K": 1.5e+16}, "fermi_level_below_the_valence_band_top_eV": {"300 K": [-0.1, -0.04, 0.03, 0.16], "600 K": [-0.27, -0.15, -0.02, 0.15], "900 K": [-0.46, -0.28, -0.09, 0.15]}, "conductivity_mass_in_electron_masses": {"300 K": [0.66, 0.67, 0.69, 0.72], "600 K": [0.71, 0.71, 0.72, 0.76], "900 K": [0.74, 0.74, 0.75, 0.79]}, "seebeck_mass_in_electron_masses": {"300 K": [2.0, 2.1, 2.6, 2.2], "600 K": [2.2, 2.2, 2.2, 1.7], "900 K": [1.9, 1.9, 1.8, 1.4]}, "highest_power_factor_over_relaxation_time_1e10_W_per_m_K2_s": {"300 K": 28, "600 K": 48, "900 K": 59}, "doping_at_that_power_factor_per_cm3": {"300 K": 3e+20, "600 K": 4e+20, "900 K": 5e+20}, "seebeck_coefficient_at_that_power_factor_microvolt_per_K": {"300 K": 144, "600 K": 174, "900 K": 185}, "gap_of_these_bands_eV": 1.31}, "structure": {"cell": {"a": 4.211, "c": 28.906}, "sites": [["Mg", "4e", 0, 0, 0.4066], ["Cd", "2a", 0, 0, 0], ["Cd", "4e", 0, 0, 0.1875], ["Te", "2c", 0, 0.5, 0.25], ["S", "4f", 0, 0.5, 0.0495], ["S", "4f", 0, 0.5, 0.6375]], "relaxed_in": "r²SCAN+rVV10", "starting_structure": "a calculated one, made by putting other elements into a structure from the Materials Project or the Crystallography Open Database and relaxing it with the learned potential PET-OMat"}, "ground_state": {"method": "r²SCAN+rVV10", "program": "dft", "energy_above_hull_meV_per_atom": 51, "magnetic_order": "none"}, "notes_on_the_results": {"notes": ["The bands have a gap of 1.31 eV, against a gap of 1.39 eV without spin–orbit coupling.", "The sums count the calculated bands' states within 1.2 eV of the band edges, with BoltzTraP2's limit on the Fermi function's argument (fd._FD_XMAX) set to 60. For the second set, our script finds the mean squared velocity at each energy in bins of 0.005 meV, on up to eight randomly shifted k-meshes.", "BoltzTraP2 interpolated the bands from 291 k-points that symmetry leaves distinct, and misses further points near the edges by about 1 meV. The crystal's lattice planes lie up to 14.5 Å apart, so each k-point near a band edge was put on a line of 12 across the zone, at right angles to those planes. As a check, the sums were repeated with lines of half as many, and with a Fourier series that is smoother from one line to the next, each time with other random shifts. That changes the given tables of Seebeck coefficients and conductivities by 3% or less, with a coefficient's size taken as at least 86 μV/K and at most 500.", "At 900 K and light doping, the undoped crystal's own electrons and holes shrink the second set's values. Those values then hang on the gap.", "The undoped values hang on the gap, and the coefficient above all on the assumption that electrons and holes have the same relaxation time. At 900 K they hold only for a perfect crystal, since a real one's defects can outnumber so few carriers. At 300 and 600 K so few carriers cross the gap that they aren't given.", "The values without an axis are for grains of all orientations side by side. It can conduct under 5% as well along c as it does at best, so the coefficient there is of little use, and a few carriers of the other sign can set it."]}, "run_times": {"this_property": ["r²SCAN single point, 2 runs (10 atoms): 8 s (49 k-points) and 33 s (243 k-points) on 4 vCPUs (Intel Xeon).", "r²SCAN single point with band energies, 2 runs (10 atoms, 49 k-points): 5 s (bands at 8 k-points) and 15 s (bands at 34 k-points) on 4 vCPUs (AMD EPYC).", "r²SCAN+SOC single point with band energies, 3 runs (10 atoms, 49 k-points): from 21 s (bands at 30 k-points) to 53 s (bands at 125 k-points) on 16 vCPUs (AMD EPYC), summing to 1.9 min.", "r²SCAN+SOC single point with band energies (10 atoms, 49 k-points, bands at 88 k-points): 4.0 min on 4 vCPUs (Intel Xeon).", "BoltzTraP2, band interpolation and Boltzmann transport, 3 runs (10 atoms, 10 bands): from 9 s to 12 s (both of those: 291 irreducible k-points) on 4 vCPUs (AMD EPYC), summing to 32 s.", "Together these used 52 vCPU-minutes."]}}